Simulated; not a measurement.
{"formula": "Co6NiAs4", "space_group": "P-6m2", "property": "electric field gradients and quadrupole couplings", "method": {"name": "r²SCAN", "program": "our DFT code", "known_error": "In our tests on 74 crystals, none a known magnet or with a U, 83 quadrupole couplings lay typically 10% from the measured ones, but small ones can be far off, and in four salts with nearly degenerate d orbitals Fe's Mössbauer splittings were mostly 1.6 to 3 times too large."}, "notes": ["The gradients are for atoms at rest. Vzz is the tensor's principal value of largest size. A coupling is the size of eQVzz/h, for the isotope's tabulated quadrupole moment Q (Stone, IAEA, INDC(NDS)-0833, 2021). A site's number counts its element's sites in the structure's order.", "The gradient at Ni is less sure than the known error says. In our repeats of gradients over 0.3 × 10²¹ V/m² that passed our other checks, our DFT code's and VASP's sizes differed by over a quarter at 17 of 48 sites of Ni and 12 of 44 of Ir, against 4% of all others.", "The gradients are those of the magnetic state, whose order, uneven filling of the orbitals or slight distortion can give a site a gradient or an asymmetry that the structure's symmetry forbids. Where it makes a site's atoms differ, the largest is given. An NQR line leaves out the hyperfine field of that order, which would split it.", "The remaining notes are on the crystal's structure and ground state.", "r²SCAN puts the magnetic metals Cr, Fe and Co too low in energy beside many of their compounds, so one that has been made can seem unstable, most of all where that element is among its competing phases.", "r²SCAN can give a metal moments that are too large, or that the real one lacks, and can choose the wrong order."], "caution": "Some of these results are doubtful; see the notes after them.", "values": {"sites": {"Co1": {"Vzz_1e21_V_per_m2": -1.01, "asymmetry": 0.75, "isotope": "59Co", "quadrupole_coupling_size_MHz": 10.3, "highest_NQR_line_MHz": 2.07}, "Co2": {"Vzz_1e21_V_per_m2": -0.51, "asymmetry": 0.33, "isotope": "59Co", "quadrupole_coupling_size_MHz": 5.15, "highest_NQR_line_MHz": 1.09}, "Ni": {"Vzz_1e21_V_per_m2": 4.53, "asymmetry": 0.0, "isotope": "61Ni", "quadrupole_coupling_size_MHz": 17.7, "highest_NQR_line_MHz": 8.87}, "As1": {"Vzz_1e21_V_per_m2": -3.33, "asymmetry": 0.0, "Vzz_axis": "along c", "isotope": "75As", "quadrupole_coupling_size_MHz": 25.0, "highest_NQR_line_MHz": 12.5}, "As2": {"Vzz_1e21_V_per_m2": -11.0, "asymmetry": 0.34, "Vzz_axis": "at right angles to c", "isotope": "75As", "quadrupole_coupling_size_MHz": 82.9, "highest_NQR_line_MHz": 42.2}}}, "structure": {"cell": {"a": 6.823, "c": 3.361}, "sites": [["Co", "3j", 0.538, 0.462, 0], ["Co", "3k", 0.1992, 0.8008, 0.5], ["Ni", "1a", 0, 0, 0], ["As", "1c", "1/3", "2/3", 0], ["As", "3k", 0.8254, 0.1746, 0.5]], "relaxed_in": "r²SCAN", "starting_structure": "a calculated one from the Alexandria database"}, "ground_state": {"method": "r²SCAN", "program": "our DFT code", "energy_above_hull_meV_per_atom": 130, "magnetic_order": "ferrimagnetic"}, "notes_on_the_results": {"notes": ["By Löwdin's projections, As1's p orbital along the axis of Vzz holds 1.27 electrons, and the two across it 1.29 each on average; As2's p orbital along the axis of Vzz holds 1.30 electrons, and the two across it 1.23 each on average. These counts move charge from anions to cations, so they compare only between sites with like neighbours, and to about 0.03 electron. In our tests an imbalance of under 0.2 electron followed the gradient poorly.", "At Co1, Co2 and Ni, a coarser mesh of k-points may change the gradient by up to a quarter, or by 0.04 × 10²¹ V/m² where it is small."]}, "run_times": {"this_property": ["Our DFT code, r²SCAN single point with electric field gradients, 2 runs (11 atoms, spin-polarised): 1.8 min (960 k-points) and 2.1 min (1,900 k-points) on 16 vCPUs (Intel Xeon).", "Our DFT code, r²SCAN single point (11 atoms, 960 k-points, spin-polarised): 49 s on 16 vCPUs (AMD EPYC).", "Together these used 75 vCPU-minutes."]}}